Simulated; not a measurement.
{"formula": "TlCd2InBr6", "space_group": "C2/c", "property": "electric field gradients and quadrupole couplings", "method": {"name": "r²SCAN+rVV10", "program": "dft", "known_error": "In our tests on 74 crystals, 83 quadrupole couplings of various elements lay typically 10% from the measured ones, and within 25% four times in five, though small ones can be far off."}, "notes": ["The gradients are for atoms at rest. Vzz is the tensor's principal value of largest size. A coupling is the size of eQVzz/h, for the isotope's tabulated quadrupole moment Q (Stone, IAEA, INDC(NDS)-0833, 2021). A site's number counts its element's sites in the structure's order.", "Spin–orbit coupling is left out, which can move the gradients at and beside Tl and In. In our tests it moved some heavy elements' by next to nothing, and Bi's in Bi₂Se₃ by over half.", "We haven't compared a gradient at Tl with measurement, so the known error doesn't cover it.", "The remaining notes are on the crystal's structure and ground state.", "Without spin–orbit coupling, the gap in r²SCAN+rVV10 of a halide of Tl or Pb is typically about 10% too narrow."], "caution": "Some of these results are doubtful; see the notes after them.", "structure": {"cell": {"a": 14.908, "b": 11.611, "c": 7.54, "beta": 99.29}, "sites": [["Tl", "4e", 0, 0.169, 0.25], ["Cd", "8f", 0.2302, 0.1122, 0.6658], ["In", "4e", 0, 0.5321, 0.25], ["Br", "8f", 0.1315, 0.3553, 0.079], ["Br", "8f", 0.1345, 0.0366, -0.0526], ["Br", "8f", 0.1495, 0.3153, 0.582]], "relaxed_in": "r²SCAN+rVV10", "starting_structure": "a calculated one from the Alexandria database"}, "values": {"sites": {"Tl": {"Vzz_1e21_V_per_m2": 4.81, "asymmetry": 0.52}, "Cd": {"Vzz_1e21_V_per_m2": -8.54, "asymmetry": 0.59}, "In": {"Vzz_1e21_V_per_m2": -2.03, "asymmetry": 0.08, "isotope": "115In", "quadrupole_coupling_size_MHz": 37.8, "highest_NQR_line_MHz": 6.3}, "Br1": {"Vzz_1e21_V_per_m2": 22.9, "asymmetry": 0.06, "Vzz_axis": "towards a neighbouring Cd", "isotope": "79Br", "quadrupole_coupling_size_MHz": 171, "highest_NQR_line_MHz": 85.6}, "Br2": {"Vzz_1e21_V_per_m2": 19.7, "asymmetry": 0.71, "Vzz_axis": "towards a neighbouring Cd", "isotope": "79Br", "quadrupole_coupling_size_MHz": 147, "highest_NQR_line_MHz": 79.4}, "Br3": {"Vzz_1e21_V_per_m2": -15.7, "asymmetry": 0.85, "Vzz_axis": "at 89° to its shortest bond (to Cd)", "isotope": "79Br", "quadrupole_coupling_size_MHz": 117, "highest_NQR_line_MHz": 65.4}}}, "ground_state": {"method": "r²SCAN+rVV10", "program": "dft", "energy_above_hull_meV_per_atom": 80, "magnetic_order": "none"}, "notes_on_the_results": {"notes": ["By Löwdin's projections, Br1's p orbital along the axis of Vzz holds 1.73 electrons, and the two across it 1.87 each on average; Br2's p orbital along the axis of Vzz holds 1.79 electrons, and the two across it 1.88 each on average; Br3's p orbital along the axis of Vzz holds 1.91 electrons, and the two across it 1.83 each on average. These counts move charge from anions to cations, so they compare only between sites with like neighbours, and to about 0.03 electron. In our tests an imbalance of under 0.2 electron followed the gradient poorly.", "Where the asymmetry is near 1, Vzz's sign and axis say little.", "The remaining notes are on the crystal's structure and ground state.", "The crystal's relaxation moved far from the starting structure."]}, "run_times": {"this_property": ["r²SCAN+rVV10 single point with electric field gradients (20 atoms, 75 k-points): 22 s on 16 vCPUs (Intel Xeon).", "r²SCAN+rVV10 single point (20 atoms, 75 k-points): 37 s on 16 vCPUs (Intel Xeon).", "Together these used 16 vCPU-minutes."]}}